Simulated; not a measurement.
{"formula": "KLiSbBr6", "space_group": "P312", "property": "effective masses", "method": {"name": "r²SCAN+rVV10 without spin–orbit coupling or phonons, as the bare bands' conductivity masses, averaged over each edge's carriers at 300 K", "program": "The DFT code and BoltzTraP2 26.3.1", "known_error": "We have no test on magnets or on bands as narrow as its holes', whose masses depend strongly on the functional, and whose real carriers often hop as small polarons."}, "notes": ["A carrier's mass is the harmonic mean over directions.", "The distance to the next band is the least at one k-point, among the states within 0.1 eV of the edge.", "Spin–orbit coupling on its heavy atoms can change the masses markedly.", "The moments are held in their order, which a real crystal may have lost at 300 K. Another order, even of nearly the same energy, can halve or double a heavy mass.", "Values are capped at 50 mₑ. A heavier mass is only rough, and the interpolation's noise can make it far too light.", "The remaining notes are on the crystal's structure and ground state.", "r²SCAN+rVV10 can choose the wrong magnetic order, or give one to a crystal that really has none."], "caution": "Some of these results are doubtful; see the notes after them.", "values": {"electron_mass_mₑ": 2.9, "electron_masses_by_direction_mₑ": {"in the ab plane": 2.6, "along c": 3.4}, "electron_density_of_states_mass_mₑ": 1.7, "effective_density_of_conduction_states_at_300_K_per_cm3": 5.5e+19, "distance_to_the_next_conduction_band_of_its_spin_eV": 3.27, "hole_mass_mₑ": 17, "hole_masses_by_direction_mₑ": {"in the ab plane": 12, "along c": "over 50"}, "hole_density_of_states_mass_mₑ": 17, "effective_density_of_valence_states_at_300_K_per_cm3": 1.7e+21, "distance_to_the_next_valence_band_of_its_spin_eV": 0.9}, "structure": {"cell": {"a": 6.956, "c": 7.002}, "sites": [["K", "1a", 0, 0, 0], ["Li", "1d", "1/3", "2/3", 0.5], ["Sb", "1f", "2/3", "1/3", 0.5], ["Br", "6l", 0.3695, 0.0009, 0.7227]], "relaxed_in": "r²SCAN+rVV10", "starting_structure": "a calculated one from the Alexandria database"}, "ground_state": {"method": "r²SCAN+rVV10", "program": "dft", "energy_above_hull_meV_per_atom": 48, "magnetic_order": "antiferromagnetic", "kind_of_order_is_decided_in_this_method": false}, "notes_on_the_results": {"notes": ["Holes: 11.9 mₑ in the ab plane and 130 along c, with a harmonic mean of 17.2. Their density-of-states mass, with all bands and valleys, is 16.6 mₑ. At the edge's own wavevector, the next band of its spin lies 0.98 eV lower. Among the states within 0.1 eV of the edge, that vertical distance falls to about 0.90 eV.", "The gap of these bands, 0.23 eV, is well under HSE06's, 0.66, so their edges may be other states than the real ones, or have other shapes.", "The magnetic cell is twice as large as the crystal's primitive cell. That folds the bands, so the next band can be the same one, brought from another wavevector.", "The remaining notes are on the crystal's structure and ground state.", "The magnetic order is undecided, since the lowest states are too close to rank with confidence.", "The gap depends on the order: in r²SCAN+rVV10 and on the same k-points, another state, with a net moment of 1.0 μB per formula unit, has no gap.", "In r²SCAN+rVV10, a gap as narrow as this crystal's is often half the real one, or less.", "By the formula's charges, its Sb has a partly filled s shell, so in the real crystal those ions may split into two valences, and have no moments. In our tests the lowest forms of BaBiO₃, SrBiO₃ and BiO₂ had two Bi sites and no moments."]}, "run_times": {"this_property": ["r²SCAN+rVV10 single point with band energies, 6 runs (18 atoms, 196 k-points, spin-polarised): from 13 s (bands at 1 k-point) to 2.4 min (bands at 320 k-points) on 16 vCPUs, summing to 6.5 min.", "BoltzTraP2, band interpolation and Boltzmann transport (18 atoms, 4 bands, 67 irreducible k-points): 4 s on 4 vCPUs (AMD EPYC).", "Together these used 1.7 vCPU-hours."]}}